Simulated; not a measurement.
{"formula": "Mn3Si2Se6", "space_group": "P-31c", "property": "orbital make-up of the electronic states", "method": {"name": "r²SCAN, with Löwdin's projections of the states", "program": "our DFT code", "known_error": "In our tests on 61 crystals, our DFT code and VASP agreed within 0.05 eV on a centre and 1 point on a share nine times in ten, but another choice of orbitals often changes a share by 10 to 60% of itself, and typically moves a centre by 0.1 eV, or by 0.3 for an early metal's d and 0.7 for a metal's p."}, "notes": ["Our DFT code projects the states on free atoms' orbitals, made orthogonal by Löwdin's method, and our own script averages over energy, so counts and shares are approximate.", "A shell's centre is the mean energy of the middle 80% of its filled states, over all its element's atoms, and its marks are the means around their 10% and 90% points. Its count includes its share of the bonds, so a formally empty shell has one too.", "Energies are from the valence-band top, and states are counted down to −12 eV, or −17 for Si 3p and Se 4p. A shell may have gaps between its marks, so its centre is a mean and needn't be a level. Weight in a distant band can pull a mark far out, and the centre too.", "The shares of the highest filled and the lowest empty state are means over any states that are degenerate with them. Those within 0.3 eV can differ, since a flatter band nearby can outweigh that state.", "The rest of the states lies in shells that aren't named, such as most elements' outer s, or in no orbital, as between the atoms. Most metals' empty p shells aren't projected on, so their neighbours' counts and shares take in part of that weight.", "These states are calculated without spin–orbit coupling, which would split Se 4p.", "The remaining notes are on the crystal's structure and ground state.", "r²SCAN can choose the wrong magnetic order, or give one to a crystal that really has none."], "caution": "The crystal's structure or ground state is in some doubt; see the notes after the results.", "values": {"filled_shells": {"Mn 3d": {"electrons_per_atom": 5.3, "centre_eV": -3.08, "lower_mark_eV": -4.2, "upper_mark_eV": -1.2}, "Si 3p": {"electrons_per_atom": 2.4, "centre_eV": null, "lower_mark_eV": null, "upper_mark_eV": -1.8}, "Se 4p": {"electrons_per_atom": 4.8, "centre_eV": -3.04, "lower_mark_eV": -5.6, "upper_mark_eV": -0.9}}, "shares_within_0.3_eV_of_the_valence_band_top_percent": {"Se 4p": 71, "Mn 3d": 23, "Si 3p": 2, "the rest": 4}, "shares_within_0.3_eV_of_the_conduction_band_bottom_percent": {"Mn 3d": 62, "Si 3p": 11, "Se 4p": 9, "the rest": 18}, "shares_of_the_highest_filled_state_percent": {"Se 4p": 77, "Mn 3d": 21, "the rest": 2}, "shares_of_the_lowest_empty_state_percent": {"Mn 3d": 55, "Si 3p": 15, "Se 4p": 11, "the rest": 19}, "other_spins_edge_below_the_valence_band_top_eV": 0.25, "other_spins_edge_above_the_conduction_band_bottom_eV": 0.37, "top_and_bottom_have_opposite_spins": true}, "structure": {"cell": {"a": 6.501, "c": 13.514}, "sites": [["Mn", "2c", "1/3", "2/3", 0.25], ["Mn", "4f", "1/3", "2/3", -0.0037], ["Si", "4e", 0, 0, 0.0849], ["Se", "12i", -0.0038, 0.3385, 0.6265]], "relaxed_in": "r²SCAN", "starting_structure": "a calculated one from the Materials Project"}, "ground_state": {"method": "r²SCAN", "program": "our DFT code", "energy_above_hull_meV_per_atom": 9, "magnetic_order": "ferrimagnetic"}, "notes_on_the_results": {"notes": ["Part of Si 3p lies far down, among the s bands, which pull its lower mark down to −13.3 eV, and can pull its centre too, which comes out at −5.75 eV, so neither is given as a value.", "The remaining notes are on the crystal's structure and ground state.", "In rougher runs, whose k-points may differ, another magnetic order lies only 0.3 meV per Mn below the one that is given, and has a gap in r²SCAN that is about 0.5 eV wider.", "Without a U, the gap in r²SCAN of a compound with moments on an open d shell can be several times too narrow."]}, "run_times": {"this_property": ["Our DFT code, r²SCAN single point with density of states (22 atoms, 75 k-points, 400-point k-mesh for the density of states, spin-polarised): 60 s on 16 vCPUs (AMD EPYC)."]}}